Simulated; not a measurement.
{"formula": "YOsB2", "space_group": "Pnma", "property": "relaxed structure and formation energy", "method": {"name": "r²SCAN", "program": "dft", "known_error": "On alloys and other crystals with few anions or none in our tests, it missed measured formation enthalpies by 0.05 eV per atom and volumes by 1.5% on average. Its competing phases and elements may have used one too. Put on one zero, their energies agreed within 0.13 meV per atom in nine of ten, but about one magnetic run in fifty ended in another state."}, "notes": ["A learned potential took the relaxation's first steps, and DFT finished it. No distortion of lower symmetry was looked for, except any that an order of spins or orbitals brings, so the crystal may be unstable against one.", "The values with spin–orbit coupling rest on a further run, with no atom moved. All the others leave it out.", "The hull is built from a list of measured and predicted phases of these elements, in the same method. Most of those were relaxed by a learned potential and then loosely by DFT, which in a few left the potential's cell as it was.", "In our tests the cohesive energies of 22 transition metals missed by 0.4 eV per atom on average, and a compound carries its elements' errors in proportion.", "The states at the Fermi level are averaged over about 0.1 eV.", "The formation energy is relative to hcp Y (ferromagnetic in r²SCAN, unlike the real metal; the moments lower it by about 40 meV per atom), hcp Os and α-rhombohedral B.", "Our list of phases has no other structure of this formula, so none was compared."], "structure": {"cell": {"a": 5.89, "b": 5.306, "c": 6.371}, "sites": [["Y", "4c", 0.0099, 0.25, 0.1649], ["Os", "4c", 0.1765, 0.25, 0.6806], ["B", "8d", 0.1365, 0.5826, 0.4599]], "relaxed_in": "r²SCAN", "before_relaxation": {"source": "a calculated one from the Materials Project", "space_group": "Pnma", "cell": {"a": 5.915, "b": 5.333, "c": 6.391}, "sites": [["Y", "4c", 0.0108, 0.25, 0.1646], ["Os", "4c", 0.1759, 0.25, 0.6818], ["B", "8d", 0.1361, 0.5821, 0.4601]]}}, "values": {"formation_energy_eV_per_atom": -0.622, "energy_above_hull_meV_per_atom": 0, "cohesive_energy_eV_per_atom": 6.78, "band_gap_eV": 0.0, "states_at_fermi_level_per_eV_per_atom": 0.36, "unenhanced_sommerfeld_coefficient_mJ_per_K2_per_mol_of_atoms": 0.85, "density_g_per_cm3": 10.03, "volume_Å3_per_atom": 12.45, "magnetic_order": "none", "formation_energy_with_spin_orbit_eV_per_atom": -0.619, "band_gap_with_spin_orbit_eV": 0.0, "states_at_fermi_level_with_spin_orbit_per_eV_per_atom": 0.3, "dimensions_of_bonding": 3, "is_polar": false, "nearest_neighbours_Å": {"B–B": 1.78, "Os–B": 2.23, "Y–B": 2.61}, "neighbours": {"Y": "8 B at 2.61 to 2.93 Å, 7 Os at 2.95 to 3.43 Å and 4 Y (2 at 3.14 and 2 at 3.39 Å)", "Os": "6 B (2 at 2.23 and 4 at 2.27 Å), 7 Y at 2.95 to 3.43 Å and 2 Os at 3.07 Å", "B": "2 B at 1.78 and 1.90 Å (117° apart), 3 Os (1 at 2.23 and 2 at 2.27 Å) and 4 Y at 2.61 to 2.93 Å"}, "lowest_mixture_of_other_formulas": [{"formula": "Y2OsB6", "space_group": "Pbam", "share_of_atoms": 0.75, "formation_energy_eV_per_atom": -0.712, "structure_is_from": "the Materials Project"}, {"formula": "YOs2", "space_group": "P6_3/mmc", "share_of_atoms": 0.25, "formation_energy_eV_per_atom": -0.328, "structure_is_from": "the Materials Project"}], "energy_above_that_mixture_meV_per_atom": -5}, "measured": ["Measured: band gap 0 eV (B2LuRu type, a metal, no gap)."], "notes_on_the_results": {"notes": ["The relaxed crystal is itself among the listed phases, one from the Materials Project, and the Materials Project or the COD lists a sample in its space group.", "No lower state came from starting with parallel or opposed spins."]}, "run_times": {"relaxation_and_ground_state": ["r²SCAN single point, 3 runs (16 atoms): from 12 s (180 k-points, light settings) to 16 s (48 k-points, spin-polarised) on 4 vCPUs (AMD EPYC), summing to 41 s.", "r²SCAN single point, 9 runs: from 7 s (16 atoms, 160 k-points, spin-polarised, light settings) to 21 s (32 atoms, 80 k-points, spin-polarised, light settings) on 16 vCPUs (AMD EPYC), summing to 1.8 min.", "r²SCAN relaxation (16 atoms, 200 k-points, 6 steps): 12 s on 16 vCPUs (AMD EPYC).", "r²SCAN single point with band energies (16 atoms, 240 k-points, bands at 210 k-points): 18 s on 16 vCPUs (AMD EPYC).", "r²SCAN single point with density of states (16 atoms, 108 k-points, 864-point k-mesh for the density of states): 9 s on 16 vCPUs (AMD EPYC).", "r²SCAN+SOC single point with density of states (16 atoms, 108 k-points, 864-point k-mesh for the density of states): 33 s on 16 vCPUs (AMD EPYC).", "Together these used 51 vCPU-minutes."]}}